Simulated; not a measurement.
{"formula": "SrPd2", "space_group": "P6_3/mmc", "property": "optical response and colour of a metal", "method": {"name": "r²SCAN", "program": "dft", "known_error": "In our tests on 21 metals, its reflectance near 633 nm missed the measured one by 4 percentage points in the median, but by 19 to 28 in copper, TiN and AuAl₂, and in an earlier test by 38 in VN."}, "notes": ["The spectrum is that of independent particles, without local fields or spin–orbit coupling. The free electrons' damping isn't calculated, but taken as 0.1 eV. The transitions between bands are smeared by 0.1 eV, and their lifetimes, which would smooth peaks and dips, are left out.", "A reflectance is a flat surface's at normal incidence, and the colour is that of its mirror reflection in daylight. They and ε are means over polarisations. The film is free-standing and has that mean ε, and the sunlight is AM1.5G. The sphere is far smaller than the wavelength, and a value for a range is a mean over photon energy.", "The lowest plasmon is taken as the first energy at which ε₁ rises through zero with an ε₂ under 2, or under 5 if that zero is sharp. The strongest peak of energy loss can lie far higher. Over 8 eV ε₁ often grazes zero, so the plasmon can be many eV wide, and another zero could have counted. Its energy hasn't been tested against measurement."], "structure": {"cell": {"a": 5.544, "c": 9.15}, "sites": [["Sr", "4f", "1/3", "2/3", 0.0662], ["Pd", "2a", 0, 0, 0], ["Pd", "6h", 0.8324, 0.6648, 0.25]], "relaxed_in": "r²SCAN", "starting_structure": "a calculated one from the Alexandria database"}, "values": {"unscreened_plasma_energy_of_free_electrons_eV": 2.41, "least_unscreened_plasma_energy_over_polarisations_eV": 1.96, "polarisation_of_plasmon_and_onset": "across c", "lowest_plasmon_eV": 8.23, "interband_onset_eV": null, "reflectance_percent": {"450 nm": 50, "550 nm": 52, "633 nm": 52, "650 nm": 52}, "permittivity_at_633_nm": {"ε1": 0.84, "ε2": 18}, "interband_ε2": {"0.5 eV": 18, "0.75 eV": 26, "1 eV": 30, "1.25 eV": 38, "1.5 eV": 25, "2 eV": 18, "3 eV": 12, "5 eV": 5.3}, "colour_CIELAB": {"L*": 77, "a*": 0, "b*": 2, "C*": 2}, "sunlight_absorbed_by_an_opaque_piece_percent": 46, "daylight_through_a_10_nm_film_percent": 26, "width_of_hyperbolic_range_eV": 0.0, "absorption_of_a_small_sphere_in_water_um2_per_um3": {"400 to 700 nm": 17, "700 to 1350 nm": 4.9}, "mean_interband_ε2_from_800_to_2500_nm": 29}, "ground_state": {"method": "r²SCAN", "program": "dft", "energy_above_hull_meV_per_atom": 32, "magnetic_order": "none"}, "notes_on_the_results": {"notes": ["The free electrons' plasma energy is 2.41 eV (2.6 across c and 2.0 along c). The plasmon is given for light polarised across c, where the crystal conducts best. That polarisation's ε₁ first rises through zero at 0.40 eV, but with an ε₂ of 29 that is too damped to count as a plasmon. The lowest zero that is sharp, or has little loss, is the plasmon at 8.23 eV.", "Up to 8 eV, the mean ε₂ of the transitions between bands has a local peak of 38 at 1.2 eV. For light polarised across c, the ε₂ of the transitions between bands is already over 1 at 0.3 eV, the lowest energy that is looked at, so no onset is given. A clear window, in which it stays under 1 just above the plasmon, is looked for only where the plasmon lies under 5 eV.", "At 633 nm, by axis, ε is −2.4 + 19i across c and 7.2 + 15i along c. Depending on the polarisation, it reflects 56% across c and 44% along c, a contrast of 12 points.", "The absorption of a small sphere of it in water has no strong, clear peak between 0.5 and 5 eV, but rises to 90 μm² per μm³ by 5 eV. The sphere's plasmon needs ε₁ near −3.5 and a small ε₂.", "From 1.77 eV to 2.59 eV, ε₁ is negative for one polarisation and positive for another, and that is the widest of several such stretches. But to count as hyperbolic it has to be larger in size than ε₂ in both, and no such range is 0.05 eV wide. Within that stretch it comes nearest at 2.24 eV, where ε is −3.1 + 15i across c and 6.5 + 20i along c.", "The remaining notes are on the crystal's structure and ground state.", "The crystal lies 32 meV per atom above another structure of this formula, a measured one (COD 2310982) in space group Fd-3m."]}, "run_times": {"this_property": ["r²SCAN single point with independent-particle optics (12 atoms, 320 k-points, 223 bands, k·p interpolation between the k-points): 2.8 min on 4 vCPUs (Intel Xeon)."]}}